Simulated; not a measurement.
{"formula": "Ga2TiO5", "space_group": "P2_1", "property": "infrared spectrum", "method": {"name": "r²SCAN, from the harmonic vibrations at Γ and the Born charges", "program": "dft", "known_error": "In our tests of r²SCAN on 200 measured infrared and Raman lines of 41 crystals, half of the frequencies were within 1.6% and nine in ten within 7%, soft ones worst, but no intensity was compared with a measurement."}, "notes": ["By symmetry, the optical modes are 47A + 46B, seen in both Raman and infrared spectra.", "Only a few kinds of bond are examined in naming a mode's motion, so it may also stretch others.", "The lines are at their harmonic, transverse frequencies. Stability away from Γ wasn't calculated. Intensities are areas, averaged over directions and for a mole of the formula as it's written. A relative one has the largest as 100. Brackets give the direction of the field that is absorbed. Only the main shares of the kinetic energy are given.", "The remaining notes are on the crystal's structure and ground state.", "In a wide-gap oxide of Ti, V, Nb, Ta, Mo or W, the gap in r²SCAN is typically 0 to 15% below the measured edge of absorption, by our tests."], "values": {"infrared_active_lines": 93, "strongest_line_cm-1": 529, "its_intensity_km_per_mol": 1299, "total_intensity_km_per_mol": 8213, "highest_polar_longitudinal_frequency_cm-1": 873, "lines": [{"frequency_cm-1": 76, "symmetry": "A (∥ b)", "relative_intensity": 2, "raman_active": true, "kinetic_energy": "Ga 55%, O 40%"}, {"frequency_cm-1": 104, "symmetry": "A (∥ b)", "relative_intensity": 2, "raman_active": true, "kinetic_energy": "Ga 60%, O 32%"}, {"frequency_cm-1": 111, "symmetry": "B (⊥ b)", "relative_intensity": 1, "raman_active": true, "kinetic_energy": "Ga 61%, O 31%"}, {"frequency_cm-1": 121, "symmetry": "A (∥ b)", "relative_intensity": 0, "raman_active": true, "kinetic_energy": "Ga 47%, O 35%, Ti 18%"}, {"frequency_cm-1": 123, "symmetry": "B (⊥ b)", "relative_intensity": 0, "raman_active": true, "kinetic_energy": "Ga 54%, O 35%"}, {"frequency_cm-1": 132, "symmetry": "A (∥ b)", "relative_intensity": 0, "raman_active": true, "kinetic_energy": "Ga 67%, O 24%"}, {"frequency_cm-1": 138, "symmetry": "A (∥ b)", "relative_intensity": 2, "raman_active": true, "kinetic_energy": "Ga 59%, O 22%, Ti 19%"}, {"frequency_cm-1": 139, "symmetry": "A (∥ b)", "relative_intensity": 0, "raman_active": true, "kinetic_energy": "Ga 60%, Ti 23%, O 17%"}, {"frequency_cm-1": 144, "symmetry": "B (⊥ b)", "relative_intensity": 0, "raman_active": true, "kinetic_energy": "Ga 81%"}, {"frequency_cm-1": 148, "symmetry": "A (∥ b)", "relative_intensity": 0, "raman_active": true, "kinetic_energy": "Ga 45%, O 30%, Ti 25%"}, {"frequency_cm-1": 153, "symmetry": "B (⊥ b)", "relative_intensity": 0, "raman_active": true, "kinetic_energy": "Ga 58%, O 34%"}, {"frequency_cm-1": 158, "symmetry": "B (⊥ b)", "relative_intensity": 0, "raman_active": true, "kinetic_energy": "Ga 53%, O 30%, Ti 17%"}, {"frequency_cm-1": 167, "symmetry": "A (∥ b)", "relative_intensity": 6, "raman_active": true, "kinetic_energy": "Ga 66%, O 18%, Ti 17%"}, {"frequency_cm-1": 171, "symmetry": "A (∥ b)", "relative_intensity": 14, "raman_active": true, "kinetic_energy": "Ga 71%, O 23%"}, {"frequency_cm-1": 187, "symmetry": "B (⊥ b)", "relative_intensity": 0, "raman_active": true, "kinetic_energy": "O 55%, Ga 42%"}, {"frequency_cm-1": 191, "symmetry": "B (⊥ b)", "relative_intensity": 1, "raman_active": true, "kinetic_energy": "Ga 49%, O 35%, Ti 16%"}, {"frequency_cm-1": 196, "symmetry": "A (∥ b)", "relative_intensity": 2, "raman_active": true, "kinetic_energy": "O 67%, Ga 30%"}, {"frequency_cm-1": 198, "symmetry": "B (⊥ b)", "relative_intensity": 0, "raman_active": true, "kinetic_energy": "Ga 51%, O 35%"}, {"frequency_cm-1": 201, "symmetry": "B (⊥ b)", "relative_intensity": 3, "raman_active": true, "kinetic_energy": "Ga 59%, O 29%"}, {"frequency_cm-1": 203, "symmetry": "A (∥ b)", "relative_intensity": 0, "raman_active": true, "kinetic_energy": "Ga 54%, O 34%"}, {"frequency_cm-1": 206, "symmetry": "A (∥ b)", "relative_intensity": 5, "raman_active": true, "kinetic_energy": "O 54%, Ga 34%"}, {"frequency_cm-1": 208, "symmetry": "B (⊥ b)", "relative_intensity": 0, "raman_active": true, "kinetic_energy": "Ga 55%, O 40%"}, {"frequency_cm-1": 217, "symmetry": "B (⊥ b)", "relative_intensity": 0, "raman_active": true, "kinetic_energy": "O 53%, Ga 32%"}, {"frequency_cm-1": 220, "symmetry": "A (∥ b)", "relative_intensity": 34, "raman_active": true, "kinetic_energy": "O 48%, Ga 37%"}, {"frequency_cm-1": 221, "symmetry": "B (⊥ b)", "relative_intensity": 0, "raman_active": true, "kinetic_energy": "Ga 52%, O 35%"}, {"frequency_cm-1": 233, "symmetry": "A (∥ b)", "relative_intensity": 0, "raman_active": true, "kinetic_energy": "O 67%, Ga 30%"}, {"frequency_cm-1": 246, "symmetry": "B (⊥ b)", "relative_intensity": 2, "raman_active": true, "kinetic_energy": "O 61%, Ga 25%"}, {"frequency_cm-1": 251, "symmetry": "A (∥ b)", "relative_intensity": 6, "raman_active": true, "kinetic_energy": "O 68%, Ga 22%"}, {"frequency_cm-1": 260, "symmetry": "A (∥ b)", "relative_intensity": 2, "raman_active": true, "kinetic_energy": "O 76%, Ga 22%"}, {"frequency_cm-1": 262, "symmetry": "B (⊥ b)", "relative_intensity": 8, "raman_active": true, "kinetic_energy": "O 67%, Ga 17%, Ti 16%"}, {"frequency_cm-1": 271, "symmetry": "A (∥ b)", "relative_intensity": 18, "raman_active": true, "kinetic_energy": "Ga 45%, O 42%"}, {"frequency_cm-1": 275, "symmetry": "B (⊥ b)", "relative_intensity": 24, "raman_active": true, "kinetic_energy": "O 76%, Ga 21%"}, {"frequency_cm-1": 282, "symmetry": "B (⊥ b)", "relative_intensity": 10, "raman_active": true, "kinetic_energy": "Ga 51%, O 32%, Ti 17%"}, {"frequency_cm-1": 283, "symmetry": "A (∥ b)", "relative_intensity": 7, "raman_active": true, "kinetic_energy": "O 51%, Ga 39%"}, {"frequency_cm-1": 289, "symmetry": "B (⊥ b)", "relative_intensity": 4, "raman_active": true, "kinetic_energy": "O 48%, Ga 31%, Ti 21%"}, {"frequency_cm-1": 297, "symmetry": "A (∥ b)", "relative_intensity": 9, "raman_active": true, "kinetic_energy": "Ga 38%, Ti 33%, O 30%"}, {"frequency_cm-1": 298, "symmetry": "B (⊥ b)", "relative_intensity": 0, "raman_active": true, "kinetic_energy": "O 42%, Ga 41%, Ti 18%"}, {"frequency_cm-1": 298, "symmetry": "A (∥ b)", "relative_intensity": 0, "raman_active": true, "kinetic_energy": "O 84%", "motion": "stretches Ga–O"}, {"frequency_cm-1": 314, "symmetry": "B (⊥ b)", "relative_intensity": 8, "raman_active": true, "kinetic_energy": "O 65%, Ga 20%, Ti 15%"}, {"frequency_cm-1": 325, "symmetry": "A (∥ b)", "relative_intensity": 0, "raman_active": true, "kinetic_energy": "O 68%, Ga 23%"}, {"frequency_cm-1": 328, "symmetry": "B (⊥ b)", "relative_intensity": 14, "raman_active": true, "kinetic_energy": "O 42%, Ga 35%, Ti 23%"}, {"frequency_cm-1": 330, "symmetry": "A (∥ b)", "relative_intensity": 0, "raman_active": true, "kinetic_energy": "O 61%, Ga 29%", "motion": "stretches Ga–O"}, {"frequency_cm-1": 336, "symmetry": "B (⊥ b)", "relative_intensity": 4, "raman_active": true, "kinetic_energy": "O 59%, Ti 26%, Ga 15%"}, {"frequency_cm-1": 344, "symmetry": "A (∥ b)", "relative_intensity": 20, "raman_active": true, "kinetic_energy": "O 47%, Ti 32%, Ga 21%"}, {"frequency_cm-1": 346, "symmetry": "B (⊥ b)", "relative_intensity": 0, "raman_active": true, "kinetic_energy": "O 47%, Ga 29%, Ti 24%"}, {"frequency_cm-1": 347, "symmetry": "A (∥ b)", "relative_intensity": 2, "raman_active": true, "kinetic_energy": "O 60%, Ga 28%"}, {"frequency_cm-1": 354, "symmetry": "B (⊥ b)", "relative_intensity": 2, "raman_active": true, "kinetic_energy": "O 76%"}, {"frequency_cm-1": 362, "symmetry": "A (∥ b)", "relative_intensity": 1, "raman_active": true, "kinetic_energy": "O 84%"}, {"frequency_cm-1": 364, "symmetry": "B (⊥ b)", "relative_intensity": 3, "raman_active": true, "kinetic_energy": "O 48%, Ti 31%, Ga 21%"}, {"frequency_cm-1": 367, "symmetry": "A (∥ b)", "relative_intensity": 0, "raman_active": true, "kinetic_energy": "O 92%", "motion": "stretches Ga–O and Ti–O"}, {"frequency_cm-1": 373, "symmetry": "A (∥ b)", "relative_intensity": 0, "raman_active": true, "kinetic_energy": "Ti 44%, O 29%, Ga 26%"}, {"frequency_cm-1": 374, "symmetry": "B (⊥ b)", "relative_intensity": 3, "raman_active": true, "kinetic_energy": "O 85%", "motion": "stretches Ga–O"}, {"frequency_cm-1": 379, "symmetry": "A (∥ b)", "relative_intensity": 0, "raman_active": true, "kinetic_energy": "O 83%", "motion": "stretches Ga–O"}, {"frequency_cm-1": 382, "symmetry": "B (⊥ b)", "relative_intensity": 0, "raman_active": true, "kinetic_energy": "O 61%, Ga 23%, Ti 16%"}, {"frequency_cm-1": 398, "symmetry": "B (⊥ b)", "relative_intensity": 5, "raman_active": true, "kinetic_energy": "O 67%, Ti 17%, Ga 15%"}, {"frequency_cm-1": 405, "symmetry": "A (∥ b)", "relative_intensity": 0, "raman_active": true, "kinetic_energy": "O 72%, Ga 17%"}, {"frequency_cm-1": 414, "symmetry": "B (⊥ b)", "relative_intensity": 21, "raman_active": true, "kinetic_energy": "O 60%, Ti 22%, Ga 18%", "motion": "stretches Ga–O"}, {"frequency_cm-1": 421, "symmetry": "A (∥ b)", "relative_intensity": 3, "raman_active": true, "kinetic_energy": "O 61%, Ti 23%, Ga 16%"}, {"frequency_cm-1": 425, "symmetry": "A (∥ b)", "relative_intensity": 0, "raman_active": true, "kinetic_energy": "Ti 39%, Ga 31%, O 30%"}, {"frequency_cm-1": 428, "symmetry": "B (⊥ b)", "relative_intensity": 2, "raman_active": true, "kinetic_energy": "O 81%"}, {"frequency_cm-1": 447, "symmetry": "B (⊥ b)", "relative_intensity": 25, "raman_active": true, "kinetic_energy": "O 72%, Ti 20%"}, {"frequency_cm-1": 447, "symmetry": "A (∥ b)", "relative_intensity": 7, "raman_active": true, "kinetic_energy": "O 89%", "motion": "stretches Ga–O"}, {"frequency_cm-1": 452, "symmetry": "A (∥ b)", "relative_intensity": 0, "raman_active": true, "kinetic_energy": "O 68%, Ti 22%"}, {"frequency_cm-1": 456, "symmetry": "B (⊥ b)", "relative_intensity": 23, "raman_active": true, "kinetic_energy": "O 71%, Ti 23%"}, {"frequency_cm-1": 461, "symmetry": "B (⊥ b)", "relative_intensity": 14, "raman_active": true, "kinetic_energy": "O 93%", "motion": "stretches Ga–O"}, {"frequency_cm-1": 463, "symmetry": "A (∥ b)", "relative_intensity": 8, "raman_active": true, "kinetic_energy": "O 75%, Ti 21%"}, {"frequency_cm-1": 473, "symmetry": "B (⊥ b)", "relative_intensity": 5, "raman_active": true, "kinetic_energy": "O 86%", "motion": "stretches Ga–O"}, {"frequency_cm-1": 499, "symmetry": "A (∥ b)", "relative_intensity": 6, "raman_active": true, "kinetic_energy": "O 84%"}, {"frequency_cm-1": 512, "symmetry": "B (⊥ b)", "relative_intensity": 6, "raman_active": true, "kinetic_energy": "O 89%", "motion": "stretches Ga–O"}, {"frequency_cm-1": 529, "symmetry": "B (⊥ b)", "relative_intensity": 100, "raman_active": true, "kinetic_energy": "O 80%, Ti 16%", "motion": "stretches Ga–O and Ti–O"}, {"frequency_cm-1": 535, "symmetry": "B (⊥ b)", "relative_intensity": 52, "raman_active": true, "kinetic_energy": "O 85%", "motion": "stretches Ga–O"}, {"frequency_cm-1": 537, "symmetry": "A (∥ b)", "relative_intensity": 0, "raman_active": true, "kinetic_energy": "O 96%", "motion": "stretches Ga–O"}, {"frequency_cm-1": 553, "symmetry": "A (∥ b)", "relative_intensity": 0, "raman_active": true, "kinetic_energy": "O 83%", "motion": "stretches Ga–O and Ti–O"}, {"frequency_cm-1": 578, "symmetry": "A (∥ b)", "relative_intensity": 20, "raman_active": true, "kinetic_energy": "O 88%", "motion": "stretches Ti–O"}, {"frequency_cm-1": 620, "symmetry": "B (⊥ b)", "relative_intensity": 3, "raman_active": true, "kinetic_energy": "O 92%", "motion": "stretches Ga–O and Ti–O"}, {"frequency_cm-1": 621, "symmetry": "A (∥ b)", "relative_intensity": 0, "raman_active": true, "kinetic_energy": "O 87%", "motion": "stretches Ga–O"}, {"frequency_cm-1": 642, "symmetry": "B (⊥ b)", "relative_intensity": 14, "raman_active": true, "kinetic_energy": "O 91%", "motion": "stretches Ga–O and Ti–O"}, {"frequency_cm-1": 643, "symmetry": "A (∥ b)", "relative_intensity": 9, "raman_active": true, "kinetic_energy": "O 89%", "motion": "stretches Ga–O and Ti–O"}, {"frequency_cm-1": 658, "symmetry": "A (∥ b)", "relative_intensity": 3, "raman_active": true, "kinetic_energy": "O 94%", "motion": "stretches Ga–O and Ti–O"}, {"frequency_cm-1": 668, "symmetry": "B (⊥ b)", "relative_intensity": 10, "raman_active": true, "kinetic_energy": "O 93%", "motion": "stretches Ga–O and Ti–O"}, {"frequency_cm-1": 683, "symmetry": "A (∥ b)", "relative_intensity": 14, "raman_active": true, "kinetic_energy": "O 92%", "motion": "stretches Ga–O"}, {"frequency_cm-1": 688, "symmetry": "B (⊥ b)", "relative_intensity": 3, "raman_active": true, "kinetic_energy": "O 94%", "motion": "stretches Ga–O"}, {"frequency_cm-1": 710, "symmetry": "B (⊥ b)", "relative_intensity": 3, "raman_active": true, "kinetic_energy": "O 95%", "motion": "stretches Ga–O"}, {"frequency_cm-1": 720, "symmetry": "B (⊥ b)", "relative_intensity": 0, "raman_active": true, "kinetic_energy": "O 93%", "motion": "stretches Ga–O"}, {"frequency_cm-1": 721, "symmetry": "A (∥ b)", "relative_intensity": 0, "raman_active": true, "kinetic_energy": "O 95%", "motion": "stretches Ga–O"}, {"frequency_cm-1": 734, "symmetry": "A (∥ b)", "relative_intensity": 0, "raman_active": true, "kinetic_energy": "O 95%", "motion": "stretches Ga–O"}, {"frequency_cm-1": 753, "symmetry": "A (∥ b)", "relative_intensity": 0, "raman_active": true, "kinetic_energy": "O 95%", "motion": "stretches Ga–O and Ti–O"}, {"frequency_cm-1": 755, "symmetry": "B (⊥ b)", "relative_intensity": 15, "raman_active": true, "kinetic_energy": "O 92%", "motion": "stretches Ga–O"}, {"frequency_cm-1": 777, "symmetry": "B (⊥ b)", "relative_intensity": 30, "raman_active": true, "kinetic_energy": "O 93%", "motion": "stretches Ti–O and Ga–O"}, {"frequency_cm-1": 805, "symmetry": "B (⊥ b)", "relative_intensity": 2, "raman_active": true, "kinetic_energy": "O 95%", "motion": "stretches Ti–O and Ga–O"}, {"frequency_cm-1": 810, "symmetry": "A (∥ b)", "relative_intensity": 0, "raman_active": true, "kinetic_energy": "O 96%", "motion": "stretches Ga–O and Ti–O"}, {"frequency_cm-1": 832, "symmetry": "B (⊥ b)", "relative_intensity": 0, "raman_active": true, "kinetic_energy": "O 87%", "motion": "stretches Ti–O and Ga–O"}, {"frequency_cm-1": 843, "symmetry": "A (∥ b)", "relative_intensity": 0, "raman_active": true, "kinetic_energy": "O 95%", "motion": "stretches Ti–O and Ga–O"}]}, "structure": {"cell": {"a": 5.217, "b": 9.892, "c": 7.319, "beta": 110.52}, "sites": [["Ga", "2a", 0.1212, 0, 0.4047], ["Ga", "2a", 0.223, 0.3113, 0.9298], ["Ga", "2a", 0.223, 0.6852, 0.9313], ["Ga", "2a", 0.2285, 0.6831, 0.4321], ["Ti", "2a", 0.1407, 0.9992, 0.9091], ["Ti", "2a", 0.2408, 0.3109, 0.4349], ["O", "2a", 0.0151, 0.4988, 0.3729], ["O", "2a", 0.0124, 0.5014, 0.8841], ["O", "2a", 0.1115, 0.683, 0.1555], ["O", "2a", 0.1316, 0.3336, 0.6558], ["O", "2a", 0.1237, 0.3224, 0.1577], ["O", "2a", 0.1131, 0.6744, 0.6511], ["O", "2a", 0.3988, 0.1346, 0.4788], ["O", "2a", 0.4067, 0.1308, 0.9737], ["O", "2a", 0.4027, 0.8662, 0.972], ["O", "2a", 0.4024, 0.865, 0.4802]], "relaxed_in": "r²SCAN", "starting_structure": "a calculated one from the Materials Project"}, "ground_state": {"method": "r²SCAN", "program": "dft", "energy_above_hull_meV_per_atom": 40, "magnetic_order": "none"}, "notes_on_the_results": {"notes": ["The Born charges, as means over directions and each element's atoms, are 3.47 for Ga, 4.72 for Ti and −2.33 for O. A line's dipole needn't follow from the mean Born charges, since their principal values run from 2.52 to 4.07 for Ga and from −4.29 to −0.99 for O."]}, "run_times": {"this_property": ["r²SCAN DFPT Γ-point phonons, permittivity and Born charges with their ground state (32 atoms, 36 k-points, further k-points of its own for the field's response): 4.3 min on 16 vCPUs (Intel Xeon)."]}}